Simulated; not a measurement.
{"formula": "Y7Zr", "space_group": "Fm-3m", "property": "plasma frequency and Fermi velocity", "method": {"name": "r²SCAN", "program": "The DFT code and BoltzTraP2 26.3.1", "known_error": "In our tests on 28 metals, its plasma frequencies missed the measured ones by 13% in the median and were mostly too high, most of all in the magnets Fe and FeSn, at 1.7 and 2.6 times the measured."}, "notes": ["BoltzTraP2 interpolated the bands from 2480 irreducible k-points. The sums over the Fermi surface are at 300 K, without spin–orbit coupling, averaged over magnetic domains. The plasma frequency is Drude's, unscreened. All electrons are taken to have one mean free path λ, which isn't calculated. Correlations that make electrons heavier are left out.", "These are the figures of the magnetic order that is given, and can change much with that order.", "The remaining notes are on the crystal's structure and ground state.", "r²SCAN can give a metal moments that are too large, or that the real one lacks, and can choose the wrong order."], "caution": "The crystal's structure or ground state is in some doubt; see the notes after the results.", "values": {"plasma_frequency_eV": 2.01, "rms_fermi_velocity_1e5_m_per_s": 1.92, "resistivity_times_mean_free_path_1e-16_ohm_m2": 25.8}, "structure": {"cell": {"a": 10.098}, "sites": [["Y", "4a", 0, 0, 0], ["Y", "24d", 0, 0.25, 0.25], ["Zr", "4b", 0.5, 0.5, 0.5]], "relaxed_in": "r²SCAN", "starting_structure": "a calculated one from the Alexandria database"}, "ground_state": {"method": "r²SCAN", "program": "dft", "energy_above_hull_meV_per_atom": 121, "magnetic_order": "antiferromagnetic"}, "notes_on_the_results": {"notes": ["On their own k-mesh, these sums have 1.35 states per eV and atom at the Fermi level.", "The remaining notes are on the crystal's structure and ground state.", "In its magnetic order, a distortion strains the crystal by up to 0.6%, which is averaged out in the structure that is given."]}, "run_times": {"this_property": ["r²SCAN single point with band energies, 16 runs (16 atoms, 196 k-points, spin-polarised): from 55 s (bands at 28 k-points) to 2.7 min (bands at 496 k-points) on 16 vCPUs (AMD EPYC), summing to 30 min.", "BoltzTraP2, band interpolation and Boltzmann transport, 6 runs (16 atoms): from 6 s (28 bands, 58 irreducible k-points) to 60 s (30 bands, 2,480 irreducible k-points) on 4 vCPUs (Intel Xeon), summing to 1.7 min.", "Together these used 8.2 vCPU-hours."]}}